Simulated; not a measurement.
{"formula": "Y2PdCuAl4", "space_group": "Amm2", "property": "surface energy and work function", "of": {"face": "(1 0 2)", "terminations": ["half a plane of Y, with Y at 0.90 Å, Al at 1.55 Å and CuAl at 1.82 Å beneath it as cut", "half a plane of Y, with Al at 0.61 Å and PdAl at 0.93 Å beneath it as cut"]}, "method": {"name": "r²SCAN on a slab", "program": "dft", "known_error": "In our r²SCAN tests, work functions were 0.2 eV too low on average and up to 0.7 (37 faces of 16 crystals), and five elements' mean surface energies within 21% of measurement; compounds' are untested."}, "notes": ["The surface stress is rough: in our test on one face of a metal, it went from 0.8 to 1.9 N/m with the mesh and the thickness.", "The cut leaves half of one plane on each side, and a face that ends in a whole plane can have very different values.", "The slab's two sides differ, so its energy and stress are their means, and any pair of numbers is in the order of the terminations.", "The slab is bare and stoichiometric. A learned potential (PET-OMat) chose its cut and starting positions, from which r²SCAN relaxed it, with its middle held. A reconstruction may have been missed, and no other thickness was tried."], "structure": {"cell": {"a": 6.823, "b": 4.244, "c": 10.228}, "sites": [["Y", "2a", 0, 0, 0], ["Y", "2b", 0.5, 0, 0.14], ["Pd", "2a", 0, 0, 0.2807], ["Cu", "2b", 0.5, 0, 0.8591], ["Al", "4c", 0.1991, 0, 0.7155], ["Al", "4c", 0.3065, 0, 0.4258]], "relaxed_in": "r²SCAN", "starting_structure": "a calculated one from the Open Quantum Materials Database", "slab": {"atoms": 48, "thickness_A": 12.3, "surface_cell": {"a": 4.24, "b": 17.05, "gamma": 90.0}}}, "values": {"mean_surface_energy_J_per_m2": 1.56, "work_function_eV": [2.87, 3.89], "mean_tensile_surface_stress_averaged_over_directions_N_per_m": 1.7, "outer_atoms_move_out_from_slab_middle_A": [{"Y": -0.24}, {"Y": 0.01}]}, "ground_state": {"method": "r²SCAN", "program": "dft", "energy_above_hull_meV_per_atom": 7, "magnetic_order": "none"}, "notes_on_the_results": {"notes": ["The cut breaks 24.9 Y–Al (3.05 to 3.32 Å), 8.3 Al–Al (3.05 to 3.11 Å), 5.5 Y–Pd (3.09 Å), 4.1 Y–Cu (2.87 to 3.09 Å), 2.8 Cu–Al (2.52 Å), 2.8 Pd–Al (2.56 Å) and 2.8 Y–Y (3.70 Å) bonds per nm², for the two new faces together.", "Another cut of this face gives 1.46 J/m², as the mean of its two sides."]}, "run_times": {"this_property": ["The learned potential PET-OMat, first guess at the structure, which DFT may not use (8 atoms): 9 s on 4 vCPUs (Intel Xeon).", "The learned potential PET-OMat, screening and relaxations of candidate slabs, 3 runs (at most 112 atoms): from 26 s (1 face) to 2.8 min (13 faces) on 16 vCPUs, summing to 4.0 min.", "r²SCAN relaxation in a fixed cell, 6 runs (cell with vacuum): from 18 s (16 atoms, 81 k-points, 5 steps) to 93 s (32 atoms, 36 k-points, 6 steps) on 16 vCPUs, summing to 5.3 min.", "r²SCAN single point, 12 runs: from 8 s (8 atoms, 1,352 k-points) to 1.8 min (48 atoms, 52 k-points, cell with vacuum) on 16 vCPUs, summing to 7.8 min.", "Together these used 4.6 vCPU-hours.", "These runs were for 6 cuts of its faces together."]}}